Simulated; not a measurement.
{"material": "amorphous Nb₂O₅", "defect": "Ge in place of Nb", "method": "These results are calculated by density functional theory, in the hybrid HSE06 unless a key names another functional. The film is modelled by 6 periodic cells, with no surface, which were chosen from 8 for a low energy and a wide gap. First the learned potential PET-MAD-S 1.6 quenched them from the melt at about 60 K/ps, with springs to keep hot anions from pairing. r²SCAN then aged each by keeping whichever of over 100 local disturbances lowered it, and r²SCAN+rVV10 relaxed it to zero stress. Plain r²SCAN then relaxed its atoms once more. Each site is a random Nb atom of a cell. The film only relaxes about the defect, and isn't melted or annealed with it, so an impurity that was there during growth may be bonded otherwise. Our plane-wave PAW DFT code relaxed each charge at fixed volume and spin, first in r²SCAN (500 eV) from distorted starts and from the neighbouring charges' structures, and then in HSE06 (450 eV) from the best of those, at Γ. Spin–orbit coupling and zero-point motion are left out. Charged cells have Kumagai and Oba's correction, and vertical levels that of Gake et al., both in our own code, with the film's dielectric constants from perturbation theory in r²SCAN, at Γ in one to three of its cells.", "known_error": "In our tests, mostly on vacancies, H and main-group guests in oxides and nitrides, a site's thermodynamic level in HSE06 moved by 0.05 eV in VASP at the same structures (root mean square), by 0.2 in a cell four times as large, and by 0.2 with 60% more starts, which moved a mean of six sites by 0.1. Most hardly moved, and a few by 1 eV or more. Those starts moved HSE06's vertical levels by 0.4 eV, and formation energies in both HSE06 and r²SCAN by 0.2, apart from two sites in Si₃N₄. Where we compared them, HSE06's gaps of such cells lay from about 1.5 eV under measured ones (SiO₂ and AlN) to about 1 over (Nb₂O₅), so whether a level near an edge is in a real film's gap isn't settled.", "check_against_measurements": "In HSE06, eleven vertical levels in amorphous oxides were 0.9 eV from measured absorption, photoemission and detrapping energies (root mean square), which misses our bar of 0.6, though an absorption also has the attraction that these leave out. The error in a change was 1.2 eV, against 2.1 for predicting none. HSE06's thermodynamic levels in two silicate glasses failed against redox potentials in melts: under 80% of pairs were in order, and changes were worse than predicting none. A melt compensates each charge and these cells don't, and the errors follow the defect's charge, by about 1 eV for each unit.", "warnings": ["Some of these results are doubtful; see the notes after them."], "definitions": "A level is the Fermi level at which two relaxed charges are equal in energy, whatever barrier lies between them. A vertical level keeps the atoms of its first charge, and has no attraction between electron and hole. Each method's edges are its own highest filled and lowest empty levels of the same cell with nothing added. They can be tail states, and they and the film's own traps can lie on the miscoordinated atoms that a fast quench leaves. U is the level at which a charge gains an electron less that at which it loses one. It is given only at sites where every carrier is on or beside the defect, and the spin on the Ge changes in both steps with no bond between anions made or broken, so its mean needn't be the difference of the mean levels. A carrier counts as spread if under about half of it lies in a sphere of 15 atoms' volume. So small a cell can't hold a shallow, hydrogen-like state. A state with no unpaired electron is spin-restricted. Each method has its own state of each charge, which is the lowest that it found, except that one with a spread carrier has to be 0.7 eV lower to count, and one with a carrier trapped elsewhere 0.5 eV. Charges that weren't tried can be lower, as the film itself can trap further carriers. A bond is any contact within 0.45 Å of the covalent radii's sum that no third atom bridges at over 80°. Formation energies have the Fermi level at the method's own valence edge, and exchange atoms with Ge and bcc Nb. They leave out what the glass itself gained, where undoing the defect shows a gain. If the Ge held all the change, its formal valence would be the charge plus 5. An atom's spin or share is that in its Voronoi cell.", "charges_tried": ["0", "−1", "−2", "−3"], "site": "5 of 6", "place_angstrom": [7.58, 8.54, 6.24], "bonds_of_the_Nb_that_was_there_in_r2scan": "O at 1.86, O at 1.88, O at 1.93, O at 2.05, O at 2.14, O at 2.21 Å", "the_host_cells_atoms_by_number_of_bonds_in_r2scan": {"Nb": {"4": 1, "5": 11, "6": 17, "7": 1}, "O": {"1": 2, "2": 53, "3": 20}}, "structure_before_relaxing_made_from_the_r2scan_host": {"lattice_angstrom": [[11.765, 0.346, 0.463], [0.338, 11.772, 0.193], [0.458, 0.195, 11.737]], "positions_angstrom": {"Nb1": [0.79, 10.2, 6.24], "Nb2": [12.47, 1.19, 11.89], "Nb3": [1.49, 6.69, 4.78], "Nb4": [5.29, 5.58, -1.07], "Nb5": [4.36, 4.09, 1.73], "Nb6": [7.55, 4.98, 6.65], "Nb7": [2.2, 2.2, 2.09], "Nb8": [11.24, 4.15, 4.34], "Nb9": [8.35, 6.76, 0.3], "Nb10": [4.8, 3.25, 8.21], "Nb11": [9.08, 1.04, 11.5], "Nb12": [4.01, 11.77, 6.88], "Nb13": [5.08, 6.5, 4.51], "Nb14": [8.34, 4.84, 3.07], "Nb15": [8.82, 11.55, 6.56], "Nb16": [6.08, 11.18, 3.95], "Nb17": [5.52, 1.91, 11.16], "Nb18": [8.27, 1.8, 3.25], "Nb19": [3.33, 7.57, 1.54], "Nb20": [2.2, 5.88, 8.24], "Nb21": [0.61, 7.03, 11.44], "Nb22": [7.99, 2.19, 8.16], "Nb23": [2.38, 4.13, 10.76], "Nb24": [0.87, 10.51, 2.73], "Nb25": [4.65, 8.54, 8.69], "Nb26": [7.08, 8.17, 2.81], "Nb27": [10.36, 7.91, 3.52], "Nb28": [1.49, 10.06, 9.87], "Nb29": [3.66, 10.77, 0.98], "O30": [5.0, 7.68, 2.79], "O31": [10.03, 5.67, 3.71], "O32": [2.4, 11.08, 11.59], "O33": [6.15, 8.44, 7.46], "O34": [8.79, 1.87, 9.79], "O35": [7.27, 10.56, 5.39], "O36": [6.18, 8.22, 4.78], "O37": [1.01, 4.97, 4.19], "O38": [5.41, 7.64, 10.11], "O39": [1.24, 6.86, 9.46], "O40": [8.56, 4.01, 7.96], "O41": [12.62, 10.05, 8.58], "O42": [7.14, 1.39, 11.82], "O43": [10.91, 3.61, 5.91], "O44": [2.01, 7.26, 0.27], "O45": [4.13, 2.13, 1.07], "O46": [5.83, 4.9, 9.09], "O47": [11.71, 11.99, 1.97], "O48": [2.35, 9.48, 2.19], "O49": [8.15, 4.3, 5.12], "O50": [5.01, 11.99, 11.35], "O51": [-0.39, 7.15, 4.54], "O52": [7.17, 3.37, 2.74], "O53": [10.77, 10.81, 6.53], "O54": [2.12, 0.3, 1.94], "O55": [8.61, 5.14, 1.19], "O56": [8.76, 0.69, 4.69], "O57": [9.37, 1.28, 7.24], "O58": [3.56, 5.47, 10.35], "O59": [3.63, 4.52, 7.63], "O60": [12.64, 12.24, 10.32], "O61": [10.8, 1.99, 11.67], "O62": [3.57, 7.28, 7.94], "O63": [3.97, 2.9, 10.03], "O64": [6.37, 3.26, 7.07], "O65": [7.06, 0.58, 7.3], "O66": [2.55, 4.09, 1.18], "O67": [3.44, 6.8, 5.23], "O68": [3.22, 9.37, 9.68], "O69": [2.2, 11.53, 6.79], "O70": [5.84, 5.68, 6.0], "O71": [1.29, 6.07, 6.66], "O72": [4.59, 11.41, 5.15], "O73": [4.83, 11.02, 2.43], "O74": [0.92, 5.17, 11.52], "O75": [8.89, 7.62, 2.11], "O76": [12.29, 9.37, 11.46], "O77": [0.57, 2.5, 2.91], "O78": [7.6, 6.19, 10.76], "O79": [6.26, 2.19, 9.37], "O80": [4.62, 9.24, 12.29], "O81": [9.64, 3.17, 3.31], "O82": [1.54, 4.19, 9.13], "O83": [4.03, 1.69, 7.37], "O84": [4.74, 5.02, 3.33], "O85": [11.38, 7.35, 1.97], "O86": [6.39, 1.06, 3.55], "O87": [2.25, 7.05, 3.0], "O88": [1.86, 2.34, 11.74], "O89": [3.43, 2.86, 3.23], "O90": [4.37, 5.96, 0.87], "O91": [8.67, 0.84, 1.8], "O92": [1.03, 11.16, 4.41], "O93": [6.87, 7.86, 0.9], "O94": [7.15, 10.0, 2.79], "O95": [8.67, 8.35, 4.41], "O96": [5.46, 3.9, 0.05], "O97": [7.09, 6.17, 3.48], "O98": [10.44, 7.38, 11.3], "O99": [9.7, 11.16, 11.33], "O100": [4.34, -1.3, 7.75], "O101": [11.19, 9.64, 3.36], "O102": [1.41, 8.65, 5.49], "O103": [8.65, 9.69, 7.24], "O104": [8.22, 6.78, 6.69], "Ge105": [7.58, 8.54, 6.24]}}, "gap_in_hse06_ev": 4.34, "gap_in_r2scan_ev": 3.25, "levels": [{"charges": "0/−1", "above_valence_edge_in_hse06_ev": 1.54, "below_conduction_edge_in_hse06_ev": 2.8, "above_valence_edge_in_r2scan_ev": 0.73, "notes_on_hse06": ["Here a carrier lies mainly on the film's atoms beyond the defect's first neighbours at charge 0, in a trap that the film has anyway or that the defect made."]}, {"charges": "−1/−2", "above_valence_edge_in_hse06_ev": 3.83, "below_conduction_edge_in_hse06_ev": 0.51, "above_valence_edge_in_r2scan_ev": 3.1, "notes_on_hse06": ["Here a carrier lies mainly on the film's atoms beyond the defect's first neighbours at charge −2, in a trap that the film has anyway or that the defect made."]}, {"charges": "−2/−3", "above_valence_edge_in_hse06_ev": 4.14, "below_conduction_edge_in_hse06_ev": 0.2, "above_valence_edge_in_r2scan_ev": 3.6, "notes_on_hse06": ["Here a carrier lies mainly on the film's atoms beyond the defect's first neighbours at charge −2, in a trap that the film has anyway or that the defect made."]}], "vertical_levels": [{"from_charge": "−3", "to_charge": "−2", "above_valence_edge_in_hse06_ev": 1.73, "below_conduction_edge_in_hse06_ev": 2.61}], "states_in_hse06": [{"charge": "0", "unpaired_electrons": 1, "carriers": "some trapped elsewhere in the film", "lowest_of_the_charges_tried_at_fermi_levels": "below 1.54 eV", "formation_energy_in_r2scan_ev": 5.79, "bonds_of_the_added_Ge": "O at 1.74, O at 1.75, O at 1.77, O at 1.77 Å", "atoms_with_most_spin": [{"atom": "O65", "spin": 0.52, "from_the_added_atom_angstrom": 4.2, "bonds": "Nb at 1.96, Nb at 2.08 Å"}, {"atom": "O57", "spin": 0.52, "from_the_added_atom_angstrom": 5.1, "bonds": "Nb at 1.97, Nb at 2.03 Å"}], "other_minima": [{"uncorrected_energy_over_this_in_hse06_ev": 0.65, "unpaired_electrons": 1, "carriers": "on or beside the defect"}, {"uncorrected_energy_over_this_in_hse06_ev": 1.12, "unpaired_electrons": 1, "carriers": "on or beside the defect"}], "unpaired_electrons_tried_in_either_method": [1], "starts": {"HSE06": 5, "r²SCAN": 13}, "largest_force_ev_per_angstrom": 0.03, "relaxed_positions_of_atoms_that_moved_over_0.15_angstrom": {"Nb11": [9.08, 1.2, 11.59], "Nb14": [8.5, 5.05, 2.98], "Nb15": [8.81, 11.37, 6.38], "Nb16": [6.09, 11.37, 3.84], "Nb18": [8.3, 2.01, 3.29], "O30": [5.2, 7.73, 2.95], "O31": [10.17, 5.73, 3.84], "O33": [6.24, 8.25, 7.81], "O34": [8.79, 2.16, 9.92], "O35": [7.21, 11.04, 5.29], "O36": [6.38, 8.12, 5.07], "O38": [5.19, 7.61, 10.22], "O40": [8.69, 3.89, 7.84], "O41": [12.54, 10.2, 8.54], "O51": [-0.27, 7.24, 4.51], "O52": [7.27, 3.56, 2.78], "O53": [10.71, 10.78, 6.36], "O55": [8.57, 4.97, 1.03], "O56": [8.74, 0.95, 4.79], "O57": [9.22, 0.93, 7.53], "O65": [7.24, 0.47, 7.44], "O68": [3.2, 9.52, 9.55], "O72": [4.56, 11.59, 5.0], "O73": [4.82, 11.18, 2.29], "O75": [8.88, 7.06, 2.2], "O81": [9.74, 3.34, 3.24], "O85": [11.33, 7.4, 1.84], "O86": [6.43, 1.22, 3.33], "O91": [8.71, 1.04, 1.85], "O93": [7.13, 7.98, 0.93], "O94": [7.01, 9.97, 2.86], "O95": [8.79, 8.46, 4.1], "O99": [9.7, 11.36, 11.36], "O100": [4.32, -1.45, 7.46], "O101": [11.28, 9.59, 3.25], "O103": [8.49, 9.53, 6.86], "Ge105": [7.41, 8.22, 6.5]}}, {"charge": "−1", "unpaired_electrons": 0, "lowest_of_the_charges_tried_at_fermi_levels": "above 1.54 eV and below 3.83 eV", "formation_energy_in_r2scan_ev": 6.52, "correction_included_in_hse06_ev": 0.15, "bonds_of_the_added_Ge": "O at 1.73, O at 1.76, O at 1.77, O at 1.77 Å", "other_minima": [{"uncorrected_energy_over_this_in_hse06_ev": 0.06, "unpaired_electrons": 0}], "unpaired_electrons_tried_in_either_method": [0], "starts": {"HSE06": 4, "r²SCAN": 11}, "largest_force_ev_per_angstrom": 0.037, "relaxed_positions_of_atoms_that_moved_over_0.15_angstrom": {"Nb12": [3.94, 11.75, 6.73], "Nb14": [8.48, 5.06, 3.04], "Nb15": [8.7, 11.48, 6.46], "Nb16": [6.07, 11.38, 3.83], "Nb18": [8.28, 2.0, 3.27], "O30": [5.18, 7.74, 2.95], "O31": [10.17, 5.75, 3.85], "O33": [6.23, 8.34, 7.82], "O35": [7.17, 11.06, 5.27], "O36": [6.36, 8.14, 5.09], "O38": [5.21, 7.59, 10.22], "O43": [11.05, 3.58, 5.95], "O49": [8.28, 4.4, 5.14], "O51": [-0.29, 7.27, 4.51], "O52": [7.24, 3.59, 2.86], "O55": [8.55, 4.95, 1.08], "O56": [8.68, 0.9, 4.69], "O57": [9.3, 1.33, 7.11], "O65": [7.13, 0.39, 7.47], "O68": [3.25, 9.52, 9.67], "O69": [2.13, 11.61, 6.62], "O72": [4.52, 11.62, 4.97], "O73": [4.81, 11.17, 2.27], "O75": [8.87, 7.06, 2.22], "O81": [9.72, 3.35, 3.29], "O86": [6.39, 1.23, 3.27], "O91": [8.69, 1.09, 1.79], "O92": [0.91, 11.08, 4.34], "O93": [7.12, 7.96, 0.94], "O94": [6.99, 9.97, 2.85], "O95": [8.78, 8.47, 4.1], "O99": [9.7, 11.18, 11.52], "O100": [4.17, -1.47, 7.42], "O101": [11.26, 9.59, 3.18], "O103": [8.49, 9.58, 6.86], "Ge105": [7.41, 8.28, 6.51]}}, {"charge": "−2", "unpaired_electrons": 1, "carriers": "some trapped elsewhere in the film", "lowest_of_the_charges_tried_at_fermi_levels": "above 3.83 eV and below 4.14 eV", "formation_energy_in_r2scan_ev": 9.62, "correction_included_in_hse06_ev": 0.26, "bonds_of_the_added_Ge": "O at 1.73, O at 1.75, O at 1.77, O at 1.78 Å", "atoms_with_most_spin": [{"atom": "Nb5", "spin": 0.72, "from_the_added_atom_angstrom": 6.8, "bonds": "O at 1.87, O at 1.97, O at 2.05, O at 2.07, O at 2.09 Å"}], "other_minima": [{"uncorrected_energy_over_this_in_hse06_ev": 0.17, "unpaired_electrons": 1}, {"uncorrected_energy_over_this_in_hse06_ev": 1.07, "unpaired_electrons": 1, "carriers": "on or beside the defect"}], "unpaired_electrons_tried_in_either_method": [1], "starts": {"HSE06": 5, "r²SCAN": 16}, "largest_force_ev_per_angstrom": 0.017, "relaxed_positions_of_atoms_that_moved_over_0.15_angstrom": {"Nb5": [4.57, 4.2, 1.74], "Nb7": [2.38, 2.21, 2.14], "Nb8": [11.33, 4.07, 4.18], "Nb14": [8.43, 5.04, 2.98], "Nb15": [8.67, 11.47, 6.45], "Nb16": [6.01, 11.35, 3.84], "Nb18": [8.17, 1.99, 3.25], "O30": [5.12, 7.71, 2.95], "O33": [6.17, 8.29, 7.74], "O35": [7.19, 11.03, 5.23], "O36": [6.34, 8.12, 5.05], "O38": [5.23, 7.65, 10.19], "O41": [12.46, 10.18, 8.54], "O43": [11.15, 3.28, 5.66], "O45": [4.29, 2.19, 1.25], "O47": [11.61, 11.82, 1.91], "O52": [7.14, 3.6, 2.76], "O53": [10.65, 10.79, 6.44], "O54": [1.91, 0.36, 1.62], "O55": [8.51, 4.95, 1.03], "O56": [8.6, 0.97, 4.72], "O65": [7.12, 0.39, 7.46], "O68": [3.11, 9.43, 9.53], "O73": [4.64, 11.19, 2.38], "O75": [8.83, 7.03, 2.22], "O77": [0.57, 2.67, 2.5], "O78": [7.52, 6.3, 10.72], "O81": [9.61, 3.34, 3.2], "O84": [4.63, 4.95, 3.45], "O86": [6.3, 1.21, 3.3], "O88": [1.9, 2.34, 11.52], "O89": [3.04, 2.26, 3.72], "O91": [8.65, 1.02, 1.84], "O93": [7.11, 7.98, 0.94], "O94": [6.9, 9.95, 2.83], "O95": [8.74, 8.45, 4.09], "O99": [9.74, 11.23, 11.47], "O100": [4.26, -1.41, 7.55], "O103": [8.45, 9.56, 6.87], "Ge105": [7.39, 8.25, 6.48]}}, {"charge": "−3", "unpaired_electrons": 0, "carriers": "on or beside the defect", "lowest_of_the_charges_tried_at_fermi_levels": "above 4.14 eV", "formation_energy_in_r2scan_ev": 13.21, "correction_included_in_hse06_ev": 0.34, "bonds_of_the_added_Ge": "O at 1.91, O at 1.92, O at 2.05 Å", "other_minima": [{"uncorrected_energy_over_this_in_hse06_ev": -0.09, "unpaired_electrons": 2, "carriers": "some trapped elsewhere in the film"}], "unpaired_electrons_tried_in_either_method": [0, 2], "starts": {"HSE06": 5, "r²SCAN": 22}, "largest_force_ev_per_angstrom": 0.038, "relaxed_positions_of_atoms_that_moved_over_0.15_angstrom": {"Nb1": [0.8, 10.19, 6.08], "Nb3": [1.6, 6.72, 4.68], "Nb4": [5.03, 5.64, -1.21], "Nb5": [4.22, 4.25, 1.73], "Nb6": [7.54, 5.07, 6.94], "Nb7": [2.57, 1.92, 2.83], "Nb8": [11.45, 4.02, 4.51], "Nb9": [8.31, 6.35, 0.42], "Nb11": [8.98, 1.15, 11.69], "Nb12": [3.86, 11.88, 6.43], "Nb13": [5.25, 6.51, 4.41], "Nb14": [8.59, 5.0, 3.32], "Nb15": [8.83, 11.43, 6.79], "Nb16": [6.39, 11.02, 4.01], "Nb17": [5.44, 2.07, 11.17], "Nb18": [8.31, 1.91, 3.54], "Nb19": [3.23, 7.72, 1.5], "Nb20": [2.26, 5.88, 8.09], "Nb21": [0.68, 6.97, 11.25], "Nb23": [2.2, 3.97, 10.42], "Nb24": [0.82, 10.51, 2.4], "Nb25": [4.5, 8.72, 8.55], "Nb26": [7.48, 8.16, 2.92], "Nb27": [10.61, 7.73, 3.37], "Nb29": [3.75, 10.78, 1.13], "O30": [4.6, 7.41, 2.62], "O31": [10.41, 5.63, 3.77], "O32": [1.96, 10.92, 11.92], "O33": [6.1, 8.74, 7.71], "O34": [8.64, 1.98, 9.99], "O35": [7.59, 10.68, 5.38], "O36": [6.13, 8.27, 4.34], "O37": [1.13, 4.98, 4.29], "O38": [5.17, 7.6, 9.98], "O39": [1.16, 6.72, 9.28], "O40": [8.67, 3.82, 7.89], "O41": [12.76, 10.26, 8.5], "O42": [6.97, 1.44, 11.89], "O43": [11.12, 3.59, 6.11], "O44": [1.92, 7.27, 0.07], "O45": [4.23, 2.27, 1.66], "O47": [11.64, 12.3, 2.13], "O48": [2.51, 9.5, 2.21], "O49": [8.45, 5.12, 5.37], "O50": [4.71, 12.27, 11.54], "O51": [-0.28, 7.28, 4.5], "O52": [7.33, 3.53, 3.51], "O53": [10.77, 10.68, 6.46], "O55": [8.45, 4.72, 1.35], "O56": [8.86, 0.94, 4.96], "O57": [9.41, 1.04, 7.65], "O58": [3.42, 5.37, 10.1], "O59": [3.64, 4.46, 7.48], "O62": [3.5, 7.39, 7.81], "O63": [3.86, 2.83, 9.85], "O66": [2.48, 3.92, 2.09], "O67": [3.51, 6.76, 5.02], "O68": [3.2, 9.57, 9.78], "O69": [2.04, 11.71, 6.34], "O70": [5.94, 5.8, 5.95], "O72": [4.79, 11.01, 5.07], "O73": [4.98, 11.0, 2.37], "O74": [1.02, 5.06, 11.39], "O75": [9.01, 6.89, 2.3], "O76": [12.11, 9.21, 11.13], "O77": [0.79, 2.32, 3.27], "O78": [7.31, 6.05, 11.01], "O81": [9.78, 3.28, 3.55], "O82": [1.43, 4.09, 8.83], "O83": [4.08, 1.64, 7.2], "O84": [4.81, 4.85, 3.35], "O85": [11.4, 7.19, 1.74], "O86": [6.51, 0.97, 3.62], "O87": [1.99, 7.12, 2.86], "O88": [1.8, 2.35, 11.5], "O89": [3.25, 1.59, 4.41], "O90": [4.1, 5.89, 0.68], "O91": [8.62, 1.15, 1.91], "O92": [0.9, 10.89, 4.16], "O93": [7.24, 7.84, 1.04], "O94": [7.3, 10.01, 2.67], "O95": [9.02, 8.54, 3.99], "O96": [5.08, 3.79, -0.09], "O98": [10.3, 6.94, 11.32], "O99": [9.6, 11.28, 11.56], "O100": [3.82, -1.23, 7.44], "O101": [11.35, 9.49, 2.86], "O102": [1.56, 8.64, 5.57], "O103": [8.59, 9.87, 7.73], "O104": [7.91, 6.6, 7.8], "Ge105": [7.75, 8.4, 6.81]}}], "notes_on_the_results": {"warnings": ["A later check found that this learned potential's quench tends to leave Nb₂O₅ too open. We haven't tested how that affects the defects."]}}